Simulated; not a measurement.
{"formula": "CsAgNpS3", "space_group": "Cmcm", "property": "infrared spectrum", "method": {"name": "r²SCAN+rVV10, from the harmonic vibrations at Γ and the Born charges, with those charges from Berry phases, and with the electronic permittivity in HSE06", "program": "dft", "known_error": "In our tests of r²SCAN on 200 measured infrared and Raman lines of 41 crystals, half of the frequencies were within 1.6% and nine in ten within 7%, soft ones worst, but no intensity was compared with a measurement; none of those tests was on a magnet."}, "notes": ["In our tests HSE06's electronic permittivity was 5% below the measured one in MnO, and 7 to 25% below PBEsol+U's in four oxides.", "By symmetry, the optical modes are 5Ag + 4B1g + B2g + 5B3g, seen in Raman spectra alone; 6B1u + 6B2u + 4B3u, seen in infrared spectra alone; and 2Au, seen in neither.", "Only a few kinds of bond are examined in naming a mode's motion, so it may also stretch others.", "The lines are at their harmonic, transverse frequencies. Stability away from Γ wasn't calculated. Intensities are areas, averaged over directions and for a mole of the formula as it's written. A relative one has the largest as 100, and is null where symmetry forbids the line. Brackets give the direction of the field that is absorbed. Only the main shares of the kinetic energy are given.", "The values leave out spin–orbit coupling.", "The remaining notes are on the crystal's structure and ground state.", "A partly filled 5f shell has several states in r²SCAN, and a calculation can end in one that is up to 0.1 eV per atom above the lowest, with another gap and another ranking of the magnetic orders.", "The ground state's moments on neptunium are the spins alone, without the orbital moments that spin–orbit coupling brings. The real moments on neptunium, and their order, may be quite different, or they may vanish.", "r²SCAN puts the filled 5f levels of neptunium too high and the empty ones too low, so the real gap may be much wider than r²SCAN's.", "r²SCAN+rVV10 can choose the wrong magnetic order, or give one to a crystal that really has none."], "caution": "The crystal's structure or ground state is in some doubt; see the notes after the results.", "structure": {"cell": {"a": 4.102, "b": 15.105, "c": 10.474}, "sites": [["Cs", "4c", 0, 0.2589, 0.25], ["Ag", "4c", 0, 0.5447, 0.25], ["Np", "4a", 0, 0, 0], ["S", "4c", 0, 0.9456, 0.25], ["S", "8f", 0, 0.383, 0.5382]], "relaxed_in": "r²SCAN+rVV10", "starting_structure": "a measured one from the Crystallography Open Database"}, "values": {"infrared_active_lines": 16, "strongest_line_cm-1": 192, "its_intensity_km_per_mol": 784, "total_intensity_km_per_mol": 1734, "highest_polar_longitudinal_frequency_cm-1": 298, "lines": [{"frequency_cm-1": 45, "symmetry": "B1g", "relative_intensity": null, "raman_active": true, "kinetic_energy": "Cs 93%"}, {"frequency_cm-1": 52, "symmetry": "Ag", "relative_intensity": null, "raman_active": true, "kinetic_energy": "Ag 58%, Cs 33%"}, {"frequency_cm-1": 54, "symmetry": "B3u (∥ a)", "relative_intensity": 0, "raman_active": false, "kinetic_energy": "Cs 76%, Np 18%"}, {"frequency_cm-1": 55, "symmetry": "B1u (∥ c)", "relative_intensity": 0, "raman_active": false, "kinetic_energy": "Np 53%, Cs 33%"}, {"frequency_cm-1": 59, "symmetry": "Au", "relative_intensity": null, "raman_active": false, "kinetic_energy": "Np 83%, S 17%"}, {"frequency_cm-1": 61, "symmetry": "B3g", "relative_intensity": null, "raman_active": true, "kinetic_energy": "Cs 98%"}, {"frequency_cm-1": 61, "symmetry": "B1u (∥ c)", "relative_intensity": 0, "raman_active": false, "kinetic_energy": "Cs 43%, Np 43%"}, {"frequency_cm-1": 74, "symmetry": "B2u (∥ b)", "relative_intensity": 0, "raman_active": false, "kinetic_energy": "Ag 43%, Np 36%"}, {"frequency_cm-1": 75, "symmetry": "B1g", "relative_intensity": null, "raman_active": true, "kinetic_energy": "Ag 85%"}, {"frequency_cm-1": 78, "symmetry": "Ag", "relative_intensity": null, "raman_active": true, "kinetic_energy": "Cs 67%, Ag 29%"}, {"frequency_cm-1": 83, "symmetry": "B3u (∥ a)", "relative_intensity": 0, "raman_active": false, "kinetic_energy": "Ag 70%, Np 22%"}, {"frequency_cm-1": 85, "symmetry": "B2u (∥ b)", "relative_intensity": 4, "raman_active": false, "kinetic_energy": "Cs 66%, Ag 29%"}, {"frequency_cm-1": 95, "symmetry": "B3g", "relative_intensity": null, "raman_active": true, "kinetic_energy": "Ag 81%, S 18%"}, {"frequency_cm-1": 110, "symmetry": "B1u (∥ c)", "relative_intensity": 4, "raman_active": false, "kinetic_energy": "Ag 59%, Np 31%"}, {"frequency_cm-1": 118, "symmetry": "B2u (∥ b)", "relative_intensity": 0, "raman_active": false, "kinetic_energy": "Np 92%"}, {"frequency_cm-1": 189, "symmetry": "B2g", "relative_intensity": null, "raman_active": true, "kinetic_energy": "S 100%"}, {"frequency_cm-1": 192, "symmetry": "Au", "relative_intensity": null, "raman_active": false, "kinetic_energy": "S 83%, Np 17%"}, {"frequency_cm-1": 192, "symmetry": "B3u (∥ a)", "relative_intensity": 100, "raman_active": false, "kinetic_energy": "S 80%, Np 19%"}, {"frequency_cm-1": 194, "symmetry": "B1g", "relative_intensity": null, "raman_active": true, "kinetic_energy": "S 100%"}, {"frequency_cm-1": 212, "symmetry": "Ag", "relative_intensity": null, "raman_active": true, "kinetic_energy": "S 87%", "motion": "stretches Ag–S"}, {"frequency_cm-1": 216, "symmetry": "B1u (∥ c)", "relative_intensity": 51, "raman_active": false, "kinetic_energy": "S 77%, Np 16%"}, {"frequency_cm-1": 219, "symmetry": "B3g", "relative_intensity": null, "raman_active": true, "kinetic_energy": "S 95%"}, {"frequency_cm-1": 235, "symmetry": "B2u (∥ b)", "relative_intensity": 3, "raman_active": false, "kinetic_energy": "S 85%"}, {"frequency_cm-1": 235, "symmetry": "B1u (∥ c)", "relative_intensity": 38, "raman_active": false, "kinetic_energy": "S 86%"}, {"frequency_cm-1": 237, "symmetry": "Ag", "relative_intensity": null, "raman_active": true, "kinetic_energy": "S 100%"}, {"frequency_cm-1": 238, "symmetry": "B1g", "relative_intensity": null, "raman_active": true, "kinetic_energy": "S 91%", "motion": "stretches Ag–S"}, {"frequency_cm-1": 239, "symmetry": "B2u (∥ b)", "relative_intensity": 10, "raman_active": false, "kinetic_energy": "S 87%"}, {"frequency_cm-1": 243, "symmetry": "B3u (∥ a)", "relative_intensity": 0, "raman_active": false, "kinetic_energy": "S 92%", "motion": "stretches Ag–S"}, {"frequency_cm-1": 270, "symmetry": "B2u (∥ b)", "relative_intensity": 8, "raman_active": false, "kinetic_energy": "S 91%", "motion": "stretches Ag–S"}, {"frequency_cm-1": 275, "symmetry": "B3g", "relative_intensity": null, "raman_active": true, "kinetic_energy": "S 89%", "motion": "stretches Ag–S"}, {"frequency_cm-1": 282, "symmetry": "Ag", "relative_intensity": null, "raman_active": true, "kinetic_energy": "S 100%", "motion": "stretches Ag–S"}, {"frequency_cm-1": 285, "symmetry": "B1u (∥ c)", "relative_intensity": 1, "raman_active": false, "kinetic_energy": "S 86%", "motion": "stretches Ag–S"}, {"frequency_cm-1": 299, "symmetry": "B3g", "relative_intensity": null, "raman_active": true, "kinetic_energy": "S 98%"}]}, "ground_state": {"method": "r²SCAN+rVV10", "program": "dft", "energy_above_hull_meV_per_atom": 0, "magnetic_order": "ferromagnetic", "kind_of_order_is_decided_in_this_method": false}, "notes_on_the_results": {"notes": ["The Born charges, as means over directions and each element's atoms, are 1.42 for Cs, 0.26 for Ag, 4.34 for Np and −2.01 for S. A line's dipole needn't follow from the mean Born charges, since their principal values run from 1.10 to 1.93 for Cs, from 1.68 to 6.01 for Np and from −4.06 to −0.86 for S.", "The remaining notes are on the crystal's structure and ground state.", "The magnetic order is undecided, since the lowest states are too close to rank with confidence."]}, "run_times": {"this_property": ["r²SCAN+rVV10 finite-difference Γ-point phonons with their ground state (12 atoms, 80 k-points, spin-polarised): 16 min on 16 vCPUs (AMD EPYC).", "r²SCAN+rVV10 single point with Berry-phase polarisation, 16 runs (12 atoms, 324 k-points, spin-polarised): 2.8 to 8.9 min each on 16 vCPUs (AMD EPYC), summing to 94 min.", "HSE06 single point (12 atoms, 48 k-points, spin-polarised): 9.7 min on 16 vCPUs (AMD EPYC).", "HSE06 DFPT permittivity and Born charges with their ground state (12 atoms, 48 k-points, spin-polarised): 65 min on 32 vCPUs (AMD EPYC).", "Together these used 67 vCPU-hours."]}}